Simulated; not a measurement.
{"formula": "LiPm2FeO6", "space_group": "R-3", "property": "band gap", "method": {"name": "HSE06, without phonons or spin–orbit coupling", "program": "our DFT code", "known_error": "In our tests on 44 magnetic insulators of 3d metals, HSE06 missed the measured gap, mostly an edge of absorption, by 0.7 eV on average, and was usually too wide."}, "notes": ["Whether the gap is direct is judged in the zone of the magnetic cell, which is twice as large as the crystal's primitive cell and folds its bands.", "Real 4f levels can lie within the gap, and absorb light below it.", "Excitations within a partly filled d shell can absorb light far below this gap.", "The remaining notes are on the crystal's structure and ground state.", "Pm is calculated as trivalent, with its 4f electrons held in the core, so their moment and levels are left out. Its PAW file is pslibrary's, regenerated with an added f projector that was set by agreement with VASP.", "r²SCAN+U can choose the wrong magnetic order, or give one to a crystal that really has none."], "structure": {"cell": {"a": 5.421, "c": 12.729}, "sites": [["Li", "3a", 0, 0, 0], ["Pm", "6c", 0, 0, 0.2501], ["Fe", "3b", 0, 0, 0.5], ["O", "18f", 0.0188, 0.443, 0.2486]], "relaxed_in": "r²SCAN+U (U = 2.5 eV on Fe)", "starting_structure": "a guess, made by putting other elements into another crystal's structure, and relaxing or resizing it with learned potentials"}, "values": {"band_gap_eV": 2.65, "gap_type": "indirect", "least_direct_gap_eV": 2.73, "sizes_of_the_largest_moments_within_atomic_spheres_μB": {"Fe": 2.67}}, "ground_state": {"method": "r²SCAN+U", "program": "our DFT code", "energy_above_hull_meV_per_atom": 0, "band_gap_eV": 1.75, "magnetic_order_without_4f_moments": "antiferromagnetic"}, "run_times": {"this_property": ["Our DFT code, HSE06 single point with band energies (20 atoms, 32 k-points, bands at 1 k-point, spin-polarised): 8.6 min on 16 vCPUs (Intel Xeon)."]}}